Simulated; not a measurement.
{"formula": "CaGa2VO6", "space_group": "C2/c", "property": "electric field gradients and quadrupole couplings", "method": {"name": "r²SCAN+U (U = 1 eV on V)", "program": "dft", "known_error": "In our tests on 74 crystals, none a known magnet or with a U, 83 quadrupole couplings lay typically 10% from the measured ones, but small ones can be far off, and in four salts with nearly degenerate d orbitals Fe's Mössbauer splittings were mostly 1.6 to 3 times too large."}, "notes": ["The gradients are for atoms at rest. Vzz is the tensor's principal value of largest size. A coupling is the size of eQVzz/h, for the isotope's tabulated quadrupole moment Q (Stone, IAEA, INDC(NDS)-0833, 2021). A site's number counts its element's sites in the structure's order.", "The gradients are those of the magnetic state, whose order, uneven filling of the orbitals or slight distortion can give a site a gradient or an asymmetry that the structure's symmetry forbids. Where it makes a site's atoms differ, the largest is given. An NQR line leaves out the hyperfine field of that order, which would split it.", "The remaining notes are on the crystal's structure and ground state.", "r²SCAN+U can choose the wrong magnetic order, or give one to a crystal that really has none.", "A U can give moments to a compound with one d electron that really has none, as it does the metal SrVO₃, and VO₂, whose ions really pair."], "caution": "The crystal's structure or ground state is in some doubt; see the notes after the results.", "values": {"sites": {"Ca": {"Vzz_1e21_V_per_m2": 3.56, "asymmetry": 0.51, "isotope": "43Ca", "quadrupole_coupling_size_MHz": 3.51, "highest_NQR_line_MHz": 0.731}, "Ga": {"Vzz_1e21_V_per_m2": -2.75, "asymmetry": 0.41, "Vzz_axis": "at 25° to its shortest bond (to O)", "isotope": "69Ga", "quadrupole_coupling_size_MHz": 11.4, "highest_NQR_line_MHz": 5.84}, "V": {"Vzz_1e21_V_per_m2": 3.85, "asymmetry": 0.18, "isotope": "51V", "quadrupole_coupling_size_MHz": 4.84, "highest_NQR_line_MHz": 1.03}, "O1": {"Vzz_1e21_V_per_m2": 4.05, "asymmetry": 0.7, "isotope": "17O", "quadrupole_coupling_size_MHz": 2.51, "highest_NQR_line_MHz": 0.697}, "O2": {"Vzz_1e21_V_per_m2": 6.31, "asymmetry": 0.51, "isotope": "17O", "quadrupole_coupling_size_MHz": 3.91, "highest_NQR_line_MHz": 1.12}, "O3": {"Vzz_1e21_V_per_m2": 4.74, "asymmetry": 0.69, "isotope": "17O", "quadrupole_coupling_size_MHz": 2.93, "highest_NQR_line_MHz": 0.816}}}, "structure": {"cell": {"a": 8.958, "b": 10.802, "c": 5.975, "beta": 115.71}, "sites": [["Ca", "4e", 0, 0.1016, 0.25], ["Ga", "8f", 0.1342, 0.4226, 0.1726], ["V", "4e", 0, 0.8031, 0.25], ["O", "8f", 0.1016, 0.2571, 0.0553], ["O", "8f", 0.1206, 0.4402, 0.4748], ["O", "8f", 0.1272, 0.0826, 0.6885]], "relaxed_in": "r²SCAN+U (U = 1 eV on V)", "starting_structure": "a calculated one from the Alexandria database"}, "ground_state": {"method": "r²SCAN+U", "program": "dft", "energy_above_hull_meV_per_atom": 89, "magnetic_order": "antiferromagnetic", "kind_of_order_is_decided_in_this_method": false}, "notes_on_the_results": {"notes": ["By Löwdin's projections, Ga's p orbital along the axis of Vzz holds 0.42 electrons, and the two across it 0.43 each on average. These counts move charge from anions to cations, so they compare only between sites with like neighbours, and to about 0.03 electron. In our tests an imbalance of under 0.2 electron followed the gradient poorly.", "The remaining notes are on the crystal's structure and ground state.", "The magnetic order is undecided, since the lowest states are too close to rank with confidence.", "The gap depends on the order: in r²SCAN+U and on the same k-points, another state, with a net moment of 1.0 μB per formula unit, has a gap that is 0.16 eV narrower.", "The electrons with a U may settle in several states, and this is the lowest that a search found in this cell."]}, "run_times": {"this_property": ["r²SCAN+U single point with electric field gradients (40 atoms, 80 k-points, spin-polarised): 69 s on 16 vCPUs (AMD EPYC).", "r²SCAN+U single point (40 atoms, 80 k-points, spin-polarised): 1.9 min on 16 vCPUs (AMD EPYC).", "Together these used 48 vCPU-minutes."]}}